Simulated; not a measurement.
{"formula": "Cs3Cu2NpCl9", "space_group": "P-3m1", "property": "relaxed structure and formation energy", "method": {"name": "r²SCAN+U+rVV10 (U = 3 eV on Cu)", "program": "dft", "known_error": "On oxides, oxysalts and halides of mono- and divalent Cu in our tests, each left out of the fit of its elements' energies, it missed measured formation enthalpies by 0.02 eV per atom on average."}, "notes": ["A learned potential took the relaxation's first steps, and DFT finished it. No distortion of lower symmetry was looked for, except any that an order of spins or orbitals brings, so the crystal may be unstable against one.", "The values with spin–orbit coupling rest on a further run, with no atom moved and the spins started along c. All the others leave it out. With Pa to Cm we haven't tested the coupling's effect on the formation energy against measurement, and it can differ much between functionals and between programs.", "The hull is built from a list of measured and predicted phases of these elements, in the same method. Most of those were relaxed by a learned potential and then loosely by DFT, which in a few left the potential's cell as it was.", "The energies of the metals with a U, and of O₂, F₂ and Cl₂, each have a shift that is fitted to measured formation enthalpies.", "A label such as Cs1 counts that element's sites, in the structure's order.", "The formation energy is relative to bcc Cs, Cu's fitted energy, α-Np and Cl₂'s fitted energy.", "Our list of phases has no other structure of this formula, so none was compared.", "A partly filled 5f shell has several states in r²SCAN, and a calculation can end in one that is up to 0.1 eV per atom above the lowest, with another gap and another ranking of the magnetic orders.", "The moments on neptunium are the spins alone, without the orbital moment, which opposes the spin and is usually as large or larger. The real moments on neptunium, and their order, may be quite different, or they may vanish.", "Neptunium has no stable isotope, so this crystal is radioactive.", "Its gap is called direct or indirect in the zone of the magnetic cell, which is twice as large as the crystal's primitive cell and folds its bands. r²SCAN puts the filled 5f levels of neptunium too high and the empty ones too low, so the real gap may be much wider than r²SCAN's, as it was by 1.5 to 2 eV in our tests of three dioxides.", "r²SCAN+U+rVV10 can choose the wrong magnetic order, or give one to a crystal that really has none."], "caution": "Some of these results are doubtful; see the notes after them.", "structure": {"cell": {"a": 7.343, "c": 9.018}, "sites": [["Cs", "1a", 0, 0, 0], ["Cs", "2d", "1/3", "2/3", 0.314], ["Cu", "2d", "1/3", "2/3", 0.8979], ["Np", "1b", 0, 0, 0.5], ["Cl", "3e", 0.5, 0, 0], ["Cl", "6i", 0.1684, 0.8316, 0.6656]], "relaxed_in": "r²SCAN+U+rVV10 (U = 3 eV on Cu)", "before_relaxation": {"source": "a calculated one from the Alexandria database", "space_group": "P-3m1", "cell": {"a": 7.685, "c": 9.739}, "sites": [["Cs", "1a", 0, 0, 0], ["Cs", "2d", "1/3", "2/3", 0.3544], ["Cu", "2d", "1/3", "2/3", 0.9725], ["Np", "1b", 0, 0, 0.5], ["Cl", "3e", 0.5, 0, 0], ["Cl", "6i", 0.1611, 0.8389, 0.6563]]}}, "values": {"formation_energy_eV_per_atom": -1.866, "energy_above_hull_meV_per_atom": 39, "band_gap_eV": 0.48, "gap_is_direct": false, "least_direct_gap_eV": 0.51, "density_g_per_cm3": 4.27, "volume_Å3_per_atom": 28.07, "magnetic_order": "antiferromagnetic", "kind_of_order_is_decided_in_this_method": false, "net_moment_μB_per_formula_unit": 0.0, "formation_energy_with_spin_orbit_eV_per_atom": -1.864, "band_gap_with_spin_orbit_eV": 0.4, "dimensions_of_bonding": 3, "is_polar": false, "nearest_neighbours_Å": {"Cu–Cl": 2.31, "Np–Cl": 2.61, "Cs–Cl": 3.54}, "neighbours": {"Cs1": "12 Cl (6 at 3.67 and 6 at 3.70 Å) [CsCl₁₂ cuboctahedron]", "Cs2": "12 Cl (3 at 3.54, 6 at 3.68 and 3 at 3.80 Å) and 1 Cu at 3.75 Å [CsCl₁₂ cuboctahedron]", "Cu": "6 Cl (3 at 2.31 and 3 at 2.96 Å)", "Np": "6 Cl at 2.61 Å [NpCl₆ octahedron]", "Cl1": "2 Cu at 2.31 Å (180° apart) and 4 Cs (2 at 3.54 and 2 at 3.67 Å)", "Cl2": "1 Np at 2.61 Å, 1 Cu at 2.96 Å and 4 Cs (2 at 3.68, 1 at 3.70 and 1 at 3.80 Å)"}, "lowest_mixture_of_other_formulas": [{"formula": "Cs2NpCl6", "space_group": "P-3m1", "share_of_atoms": 0.6, "formation_energy_eV_per_atom": -2.324, "structure_is_by_analogy": true}, {"formula": "CsCu2Cl3", "space_group": "Cmcm", "share_of_atoms": 0.4, "formation_energy_eV_per_atom": -1.278, "structure_is_from": "the Materials Project"}], "energy_above_that_mixture_meV_per_atom": 39}, "notes_on_the_results": {"notes": ["The crystal's relaxation moved far from the starting structure.", "Through its 6 Cl, Cu shares corners with 3 Cu (Cu–Cl–Cu 180°) and 3 Np. Through its 6 Cl, Np shares corners with 6 Cu. That count leaves out Cs.", "The magnetic order is undecided, since the lowest states are too close to rank with confidence. The spins lie 7.3 Å or more apart and hardly couple, so they would be paramagnetic at all but the lowest temperatures.", "The gap depends on the order: in r²SCAN+U+rVV10 and on the same k-points, another state, with a net moment of 3.0 μB per formula unit, has a gap that is 0.09 eV narrower.", "Occupations of the d shells' natural orbitals, out of 1 for each spin, with U = 3 eV on Cu: Cu, 1.00 × 2, 0.99 × 2, 0.98 in both spins.", "Spin–orbit coupling changes the gap by at most a third, and on average narrows the direct gaps by under a third of the least one, so the bands are taken not to be inverted by it. Its band edges weren't searched for again with spin–orbit coupling, so its gap with that may be too wide."]}, "run_times": {"relaxation_and_ground_state": ["The learned potential PET-OMat, first guess at the structure, which DFT may not use (15 atoms): 10 s on 4 vCPUs (AMD EPYC).", "r²SCAN+U+rVV10 single point, 2 runs (15 atoms): 29 s (4×4×4 k-mesh, light settings) and 2.4 min (18 k-points, spin-polarised) on 4 vCPUs (Intel Xeon).", "r²SCAN+U+rVV10 single point, 11 runs (spin-polarised): from 20 s (15 atoms, 4×4×4 k-mesh, light settings) to 2.1 min (30 atoms, 72 k-points) on 16 vCPUs (Intel Xeon), summing to 8.6 min.", "r²SCAN+U+rVV10 relaxation, 2 runs (15 atoms, spin-polarised): 62 s (4×4×4 k-mesh, 2 steps) and 3.9 min (36 k-points, 10 steps) on 16 vCPUs (Intel Xeon).", "r²SCAN+U+rVV10 single point with band energies, 3 runs (30 atoms, spin-polarised): from 94 s (24 k-points, bands at 10 k-points) to 4.5 min (72 k-points, bands at 75 k-points) on 16 vCPUs (Intel Xeon), summing to 9.7 min.", "r²SCAN+U+rVV10+SOC single point with band energies (30 atoms, 24 k-points, bands at 10 k-points): 20 min on 16 vCPUs (Intel Xeon).", "Together these used 12 vCPU-hours."]}}